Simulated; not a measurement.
{"formula": "BaLa2In2Se7", "space_group": "Pbam", "property": "the gap and the moments in a hybrid functional", "method": {"name": "a hybrid functional, starting from the crystal as relaxed in r²SCAN+rVV10", "program": "dft", "settings": {"hybrid": "B3LYP"}, "run_in": "B3LYP", "as_run": ["The DFT code calculated the crystal as relaxed in r²SCAN+rVV10, with no atom moved, in B3LYP, which has 20% exact exchange at every range, with parameters fitted to molecules."], "in_general": "Bands and any moments are made self-consistent in the hybrid from the ground state's magnetic order, with atoms held and without spin–orbit coupling. The less a crystal screens, the more exact exchange it needs. In our tests against 125 nonmagnetic solids' measured gaps, HSE06 was mostly nearer where PBE0 gave under 5 eV, which averaged 0.5 too wide. PBE0 was nearer above. Beyond 6.5 eV both fell short. The DFT code gives the levels and the moments, and our own scripts find the band edges among them."}, "notes": ["The DFT code calculated the crystal as relaxed in r²SCAN+rVV10, with no atom moved, in B3LYP, which has 20% exact exchange at every range, with parameters fitted to molecules."], "values": {"band_gap_by_B3LYP_in_eV": 1.87}, "structure": {"cell": {"a": 12.138, "b": 12.955, "c": 4.207}, "sites": [["Ba", "2a", 0, 0, 0], ["La", "4g", 0.1184, 0.3566, 0], ["In", "4h", 0.2132, 0.6207, 0.5], ["Se", "2d", 0, 0.5, 0.5], ["Se", "4g", 0.1409, 0.717, 0], ["Se", "4h", 0.08, 0.1939, 0.5], ["Se", "4h", 0.2109, 0.9344, 0.5]], "relaxed_in": "r²SCAN+rVV10", "starting_structure": "a calculated one from the Open Quantum Materials Database"}, "notes_on_the_results": {"notes": ["Band gap (B3LYP): 1.87 eV, direct, at Γ. r²SCAN+rVV10's own gap is 1.17 eV, and direct."]}, "run_times": {"this_calculation": ["B3LYP single point with band energies (24 atoms, 24 k-points, bands at 3 k-points): 60 s on 32 vCPUs (AMD EPYC)."]}}